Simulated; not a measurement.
{"formula": "C15H11BrO", "space_group": "P-1", "property": "refractive index and optical absorption", "method": {"name": "r²SCAN+rVV10 by independent particles, moved to HSE06's gap, without excitons, local fields, phonons or spin–orbit coupling", "program": "dft", "known_error": "In our tests on three crystals of molecules or rare-gas atoms the refractive index was 6 to 9% too high, partly because their relaxed cells are denser than the measured ones."}, "notes": ["Local fields, which are strong in a molecule or a molecular ion, would lower the index most along its bonds, and can halve the birefringence, though they hardly changed a carbonate's.", "The onsets rest on HSE06's gap, which is too narrow in such crystals, and leave out excitons, which lower a real edge and so take back much of that error, or reverse it. In our two tests, that gap lay 0.3 and 0.4 eV above the measured edge of absorption.", "Coordinates of k are in the reciprocal axes of the conventional cell.", "The remaining notes are on the crystal's structure and ground state.", "In a crystal of molecules, the gap in r²SCAN+rVV10 was typically 35 to 45% narrower than by G₀W₀ in our tests."], "values": {"refractive_index_at_long_wavelengths": 1.91, "electronic_permittivity": 3.67, "refractive_index_at_589_nm": 2.03, "refractive_index_at_589_nm_by_polarisation": {"nearly perpendicular to the ac plane": 1.63, "at 21° from a": 1.95, "at 22° from c": 2.42}, "birefringence_at_long_wavelengths": 0.611, "birefringence_at_589_nm": 0.795, "abbe_number": 8.8, "onset_of_direct_absorption_at_1_per_μm_eV": 3.16, "onset_above_band_gap_eV": 0.17, "onset_of_direct_absorption_at_10_per_μm_eV": 3.26, "direct_absorption_at_589_nm_per_μm": 0, "efficiency_of_an_ideal_solar_cell_0.5_μm_thick_by_direct_absorption_percent": 3.2}, "structure": {"cell": {"a": 5.8, "b": 7.485, "c": 13.227, "alpha": 80.92, "beta": 89, "gamma": 86.49}, "sites": [["C", "2i", 0.0064, 0.1553, 0.1727], ["C", "2i", 0.014, 0.7859, 0.5509], ["C", "2i", 0.0745, 0.1661, 0.3496], ["C", "2i", 0.0742, 0.8022, 0.7344], ["C", "2i", 0.0968, 0.2779, 0.6168], ["C", "2i", 0.1572, 0.2585, 0.5201], ["C", "2i", 0.1731, 0.3084, 0.7956], ["C", "2i", 0.2282, 0.0799, 0.161], ["C", "2i", 0.245, 0.331, 0.6926], ["C", "2i", 0.2985, 0.0909, 0.339], ["C", "2i", 0.3105, 0.3575, 0.8703], ["C", "2i", 0.3727, 0.0466, 0.2453], ["C", "2i", 0.4061, 0.5442, 0.2587], ["C", "2i", 0.459, 0.4046, 0.6667], ["C", "2i", 0.4798, 0.5668, 0.1569], ["H", "2i", 0.0087, 0.2505, 0.8165], ["H", "2i", 0.0794, 0.7503, 0.3591], ["H", "2i", 0.2469, 0.7428, 0.7254], ["H", "2i", 0.2431, 0.4847, 0.2794], ["H", "2i", 0.2512, 0.34, 0.9493], ["H", "2i", 0.2871, 0.048, 0.0874], ["H", "2i", 0.3331, 0.275, 0.4927], ["H", "2i", 0.3747, 0.5224, 0.0996], ["H", "2i", 0.4147, 0.0652, 0.4036], ["H", "2i", 0.4551, 0.0138, 0.7631], ["H", "2i", 0.4809, 0.5779, 0.412], ["O", "2i", 0.2226, 0.7815, 0.5321], ["Br", "2i", 0.1888, 0.7998, 0.9441]], "relaxed_in": "r²SCAN+rVV10", "starting_structure": "a measured one from the Crystallography Open Database"}, "ground_state": {"method": "r²SCAN+rVV10", "program": "dft", "energy_above_hull_meV_per_atom": 209, "magnetic_order": "none"}, "notes_on_the_results": {"notes": ["Every transition is moved up by 0.70 eV, which makes the least direct gap 3.00 eV, as in HSE06. That is also its band gap, to within 0.02 eV.", "The transition across r²SCAN+rVV10's least direct gap, at the zone-boundary point k = (0.5, 0.5, 0.5), is forbidden or nearly so: its Kane energy 2|p|²/m is under 0.01 eV. The first transition at that point whose mean Kane energy is 1 eV or more lies 0.43 eV higher.", "Some polarisation reaches 1 per μm at 3.11 eV, and at 3.70 eV all of them do, a spread of 0.59 eV. The first polarisation lies at 26° from c and the last at 30° from b, 85° apart.", "Up to 10 eV, the mean ε₂, smoothed by 0.1 eV, has peaks of 6.1 at 3.6 eV, 1.7 at 4.2 eV, 4.9 at 5.8 eV and 1.6 at 7.2 eV.", "Sunlight (AM1.5G) offers 1.9 mA/cm² above the band gap of 2.99 eV, of which a film 500 nm thick on a mirror, with no reflection at its front, absorbs 1.3. With only the radiative loss of a perfect absorber with that gap, a film's efficiency would be 3.2%."]}, "run_times": {"this_property": ["HSE06 single point with band energies (56 atoms, 18 k-points, bands at 7 k-points): 69 s on 32 vCPUs (Intel Xeon).", "r²SCAN+rVV10 single point with independent-particle optics (56 atoms, 32 k-points, 221 bands, k·p interpolation between the k-points): 87 s on 16 vCPUs (Intel Xeon).", "r²SCAN+rVV10 single point with independent-particle optics (56 atoms, 32 k-points, 1 k-point for the optics, 73 empty bands): 33 s on 16 vCPUs (Intel Xeon).", "Together these used 69 vCPU-minutes."]}}